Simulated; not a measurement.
{"formula": "Sb4As2Se3", "space_group": "C2/m", "property": "relaxed structure and formation energy", "method": {"name": "r²SCAN+rVV10", "program": "dft", "known_error": "On compounds with a large volume per atom in our tests, it missed measured formation enthalpies by 0.06 eV per atom and volumes by 1.7% on average. Its competing phases and elements may have used any of our builds. Put on one zero, their energies agreed within 0.13 meV per atom in nine of ten, but about one magnetic run in fifty ended in another state."}, "notes": ["The values with spin–orbit coupling rest on a further run, with no atom moved. All the others leave it out.", "The hull is built from a list of measured and predicted phases of these elements, in the same method. Most of those were relaxed by a learned potential and then loosely by DFT, which in a few left the potential's cell as it was.", "A label such as Sb1 counts that element's sites, in the structure's order.", "The formation energy is relative to rhombohedral Sb, grey As and trigonal Se.", "Our list of phases has no other structure of this formula, so none was compared."], "caution": "Some of these results are doubtful; see the notes after them.", "values": {"formation_energy_eV_per_atom": -0.091, "energy_above_hull_meV_per_atom": 76, "cohesive_energy_eV_per_atom": 2.91, "band_gap_eV": 0.0, "states_at_fermi_level_per_eV_per_atom": 0.04, "unenhanced_sommerfeld_coefficient_mJ_per_K2_per_mol_of_atoms": 0.09, "density_g_per_cm3": 5.83, "volume_Å3_per_atom": 27.67, "magnetic_order": "none", "formation_energy_with_spin_orbit_eV_per_atom": -0.086, "band_gap_with_spin_orbit_eV": 0.0, "states_at_fermi_level_with_spin_orbit_per_eV_per_atom": 0.04, "dimensions_of_bonding": 3, "is_polar": false, "nearest_neighbours_Å": {"Sb–As": 2.71, "Sb–Se": 2.74}, "neighbours": {"Sb1": "3 As (2 at 2.71 and 1 at 2.93 Å) and 3 Se (1 at 2.97 and 2 at 3.36 Å)", "Sb2": "5 Se (2 at 2.74, 1 at 2.95 and 2 at 2.99 Å) and 1 As at 2.88 Å [SbSe₅As octahedron, angles 83 to 93°]", "As": "4 Sb (2 at 2.71, 1 at 2.88 and 1 at 2.93 Å)", "Se1": "6 Sb (2 at 2.97 and 4 at 2.99 Å)", "Se2": "5 Sb (2 at 2.74, 1 at 2.95 and 2 at 3.36 Å)"}, "shortest_distances_of_other_pairs_Å": {"Sb–Sb": 3.78}, "lowest_mixture_of_other_formulas": [{"formula": "Sb2AsSe2", "space_group": "C2/m", "share_of_atoms": 0.833, "formation_energy_eV_per_atom": -0.2, "structure_is_from": "our own calculations"}, {"formula": "SbAs", "space_group": "R3m", "share_of_atoms": 0.111, "formation_energy_eV_per_atom": -0.011, "structure_is_from": "the Materials Project"}, {"formula": "Sb", "share_of_atoms": 0.056}], "energy_above_that_mixture_meV_per_atom": 76}, "structure": {"cell": {"a": 14.017, "b": 3.977, "c": 10.52, "beta": 121.88}, "sites": [["Sb", "4i", 0.184, 0, 0.32], ["Sb", "4i", 0.3969, 0, 0.1053], ["As", "4i", 0.4042, 0, 0.5988], ["Se", "2a", 0, 0, 0], ["Se", "4i", 0.1896, 0, 0.8053]], "relaxed_in": "r²SCAN+rVV10", "before_relaxation": {"source": "a calculated one from the Alexandria database", "space_group": "C2/m", "cell": {"a": 14.666, "b": 4.04, "c": 11.334, "beta": 126.26}, "sites": [["Sb", "4i", 0.2083, 0, 0.3143], ["Sb", "4i", 0.3982, 0, 0.0936], ["As", "4i", 0.3847, 0, 0.6283], ["Se", "2a", 0, 0, 0], ["Se", "4i", 0.169, 0, 0.8056]]}}, "notes_on_the_results": {"notes": ["DFT reaches this structure both by itself and after a learned potential has taken the relaxation's first steps. No distortion of lower symmetry was looked for, except any that an order of spins or orbitals brings, so the crystal may be unstable against one.", "The states at the Fermi level are averaged over about 0.1 eV. Its bands overlap so little that this average may be what gives it most of them, so they and the Sommerfeld coefficient are only rough.", "The crystal's relaxation moved far from the starting structure.", "Through its 3 As and 3 Se, Sb1 shares edges with 9 Sb, and corners with 4 Sb (Sb–As/Se–Sb 170 to 180°). Through its 1 As and 5 Se, Sb2 shares edges with 10 Sb, and corners with 5 Sb (Sb–As/Se–Sb 170 to 180°).", "No moments survive from a start with parallel spins.", "It has no gap, as the valence and conduction bands overlap, by at least 0.05 eV.", "With spin–orbit coupling it has no gap, as the valence and conduction bands overlap by at least 0.09 eV. Without it there is none, as they overlap by at least 0.05 eV. The two overlaps come from different k-points, so a change in them needn't all be the coupling's.", "Its bands, in r²SCAN+rVV10, touch or overlap only slightly, and that functional can close a real gap."]}, "run_times": {"relaxation_and_ground_state": ["The learned potential PET-MAD, first guess at the structure, which DFT may not use (9 atoms): 13 s on 4 vCPUs (Intel Xeon).", "r²SCAN+rVV10 single point, 5 runs (9 atoms): from 10 s (144 k-points, light settings) to 40 s (400 k-points) on 4 vCPUs, summing to 96 s.", "r²SCAN+rVV10 relaxation, 5 runs (9 atoms): from 13 s (40 k-points, 6 steps) to 49 s (160 k-points, 9 steps) on 4 vCPUs (AMD EPYC), summing to 2.8 min.", "r²SCAN+rVV10 single point with band energies (9 atoms, 200 k-points, bands at 241 k-points): 14 s on 16 vCPUs (AMD EPYC).", "r²SCAN+rVV10 single point with band energies, 2 runs (9 atoms, 200 k-points): 31 s (bands at 65 k-points) and 46 s (bands at 33 k-points) on 4 vCPUs.", "r²SCAN+rVV10 single point with density of states (9 atoms, 108 k-points, 864-point k-mesh for the density of states): 35 s on 4 vCPUs (Intel Xeon 6975P-C).", "r²SCAN+rVV10+SOC single point with density of states (9 atoms, 108 k-points, 864-point k-mesh for the density of states): 43 s on 16 vCPUs (Intel Xeon).", "r²SCAN+rVV10+SOC single point with band energies (9 atoms, 108 k-points, bands at 12 k-points): 15 s on 16 vCPUs (Intel Xeon).", "Together these used 45 vCPU-minutes."]}}